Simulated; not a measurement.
{"formula": "CaY2Cu3", "space_group": "P4/mmm", "property": "surface energy and work function", "of": {"face": "(1 0 0)", "terminations": ["CaY2, with 3 Cu at 1.74 Å beneath it as cut", "3 Cu, with CaY2 at 1.74 Å beneath it as cut"]}, "method": {"name": "r²SCAN on a slab", "program": "dft", "known_error": "In our r²SCAN tests, work functions were 0.2 eV too low on average and up to 0.7 (37 faces of 16 crystals), and five elements' mean surface energies within 21% of measurement; compounds' are untested."}, "notes": ["The surface stress is rough: in our test on one face of a metal, it went from 0.8 to 1.9 N/m with the mesh and the thickness.", "The slab's two sides differ, so its energy and stress are their means, and any pair of numbers is in the order of the terminations.", "The slab is bare and stoichiometric. A learned potential (PET-OMat) chose its cut and starting positions, from which r²SCAN relaxed it, with its middle held. A reconstruction may have been missed, and no other thickness was tried."], "values": {"mean_surface_energy_J_per_m2": 1.26, "work_function_eV": [3.19, 3.85], "mean_tensile_surface_stress_averaged_over_directions_N_per_m": 0.5, "outer_atoms_move_out_from_slab_middle_A": [{"Ca": -0.06, "Y": -0.11}, {"Cu": {"least": -0.2, "greatest": 0.12}}]}, "structure": {"cell": {"a": 3.485, "c": 10.494}, "sites": [["Ca", "1a", 0, 0, 0], ["Y", "2g", 0, 0, 0.335], ["Cu", "1d", 0.5, 0.5, 0.5], ["Cu", "2h", 0.5, 0.5, 0.186]], "relaxed_in": "r²SCAN", "starting_structure": "a calculated one from the Alexandria database", "slab": {"atoms": 24, "thickness_A": 13.9, "surface_cell": {"a": 3.48, "b": 10.49, "gamma": 90.0}}}, "ground_state": {"method": "r²SCAN", "program": "dft", "energy_above_hull_meV_per_atom": 51, "magnetic_order": "none"}, "notes_on_the_results": {"notes": ["The cut breaks 21.9 Y–Cu (2.92 to 3.01 Å), 10.9 Ca–Cu (3.14 Å), 8.2 Cu–Cu (3.48 Å), 5.5 Y–Y (3.48 Å) and 2.7 Ca–Ca (3.48 Å) bonds per nm², for the two new faces together.", "Another cut of this face gives 1.23 J/m²."]}, "run_times": {"this_property": ["The learned potential PET-OMat, first guess at the structure, which DFT may not use (6 atoms): 6 s on 4 vCPUs (AMD EPYC).", "The learned potential PET-OMat, screening and relaxations of candidate slabs, 3 runs (at most 112 atoms): from 32 s (1 face) to 3.8 min (14 faces) on 16 vCPUs, summing to 5.3 min.", "r²SCAN relaxation in a fixed cell, 4 runs (cell with vacuum): from 13 s (12 atoms, 64 k-points, 4 steps) to 2.0 min (48 atoms, 22 k-points, 6 steps) on 16 vCPUs (Intel Xeon), summing to 5.0 min.", "r²SCAN relaxation in a fixed cell (6 atoms, 121 k-points, cell with vacuum, 3 steps): 16 s on 4 vCPUs (Intel Xeon).", "r²SCAN single point, 5 runs: from 17 s (12 atoms, 847 k-points) to 1.8 min (48 atoms, 48 k-points, cell with vacuum) on 16 vCPUs (Intel Xeon), summing to 5.3 min.", "r²SCAN single point, 5 runs: from 14 s (6 atoms, 1,792 k-points) to 84 s (6 atoms, 1,728 k-points) on 4 vCPUs (Intel Xeon), summing to 3.7 min.", "Together these used 4.4 vCPU-hours.", "These runs were for 5 cuts of its faces together."]}}